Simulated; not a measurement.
{"formula": "Ba3Sr2Sb3", "space_group": "P6_3/mcm", "property": "electric field gradients and quadrupole couplings", "method": {"name": "r²SCAN+rVV10", "program": "dft", "known_error": "In our tests on 74 crystals, none a known magnet or with a U, 83 quadrupole couplings lay typically 10% from the measured ones, but small ones can be far off, and in four salts with nearly degenerate d orbitals Fe's Mössbauer splittings were mostly 1.6 to 3 times too large."}, "notes": ["The gradients are for atoms at rest. Vzz is the tensor's principal value of largest size. A coupling is the size of eQVzz/h, for the isotope's tabulated quadrupole moment Q (Stone, IAEA, INDC(NDS)-0833, 2021).", "Spin–orbit coupling is left out, which can move the gradients at and beside Sb. In our tests it moved some heavy elements' by next to nothing, and Bi's in Bi₂Se₃ by over half.", "The gradients are those of the magnetic state, whose order, uneven filling of the orbitals or slight distortion can give a site a gradient or an asymmetry that the structure's symmetry forbids. Where it makes a site's atoms differ, the largest is given. An NQR line leaves out the hyperfine field of that order, which would split it.", "The remaining notes are on the crystal's structure and ground state.", "r²SCAN+rVV10 can choose the wrong magnetic order, or give one to a crystal that really has none."], "caution": "The crystal's structure or ground state is in some doubt; see the notes after the results.", "values": {"sites": {"Ba": {"Vzz_1e21_V_per_m2": -8.2, "asymmetry": 0.41, "isotope": "137Ba", "quadrupole_coupling_size_MHz": 46.8, "highest_NQR_line_MHz": 24.1}, "Sr": {"Vzz_1e21_V_per_m2": 1.07, "asymmetry": 0.0, "isotope": "87Sr", "quadrupole_coupling_size_MHz": 7.88, "highest_NQR_line_MHz": 1.31}, "Sb": {"Vzz_1e21_V_per_m2": -9.61, "asymmetry": 0.12, "Vzz_axis": "at right angles to c (towards a neighbouring Ba)", "isotope": "121Sb", "quadrupole_coupling_size_MHz": 126, "highest_NQR_line_MHz": 37.8}}}, "structure": {"cell": {"a": 9.865, "c": 7.526}, "sites": [["Ba", "6g", 0.2546, 0, 0.25], ["Sr", "4d", "1/3", "2/3", 0], ["Sb", "6g", 0.6062, 0, 0.25]], "relaxed_in": "r²SCAN+rVV10", "starting_structure": "a calculated one, made by putting other elements into a structure from the Materials Project or the Crystallography Open Database and relaxing it with the learned potential PET-OMat"}, "ground_state": {"method": "r²SCAN+rVV10", "program": "dft", "energy_above_hull_meV_per_atom": 10, "magnetic_order": "ferromagnetic", "kind_of_order_is_decided_in_this_method": false}, "notes_on_the_results": {"notes": ["Among the atoms of Sb, Vzz lies along 3 different directions.", "By Löwdin's projections, Sb's p orbital along the axis of Vzz holds 1.34 electrons, and the two across it 1.31 each on average. These counts move charge from anions to cations, so they compare only between sites with like neighbours, and to about 0.03 electron. In our tests an imbalance of under 0.2 electron followed the gradient poorly.", "The remaining notes are on the crystal's structure and ground state.", "The magnetic order is undecided, since a rougher run with opposed spins, which are slight within the atomic spheres, ended near or below parallel spins and wasn't followed up.", "In r²SCAN+rVV10, a gap as narrow as this crystal's is often half the real one, or less."]}, "run_times": {"this_property": ["r²SCAN+rVV10 single point with electric field gradients (16 atoms, 80 k-points, spin-polarised): 32 s on 16 vCPUs (AMD EPYC).", "r²SCAN+rVV10 single point (16 atoms, 80 k-points, spin-polarised): 39 s on 16 vCPUs (AMD EPYC).", "Together these used 19 vCPU-minutes."]}}